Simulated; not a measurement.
{"formula": "Na4SrAs2", "space_group": "R-3m", "property": "band gap", "method": {"name": "HSE06, without phonons or spin–orbit coupling, but for the values that name the coupling", "program": "dft", "known_error": "In our tests on 150 semiconductors to which it gave 1 to 4 eV, HSE06 missed the measured gap by 0.3 eV on average, and was up to about 1 eV too narrow in ionic ones."}, "notes": ["HSE06's band edges were sought on its k-mesh, at points where the ground state's bands lie at or near their edges, and where its own levels pointed to a narrower gap. So a place that symmetry doesn't fix is usually taken from those bands, and is only rough.", "Coordinates of k are in the reciprocal axes of the conventional cell."], "values": {"band_gap_eV": 1.13, "gap_type": "indirect, but nearly direct", "valence_top_at": "near k = (0.05, 0.05, 0)", "conduction_bottom_at": "Γ", "least_direct_gap_eV": 1.16, "least_direct_gap_at": "Γ", "band_gap_with_spin_orbit_eV": 1.1}, "structure": {"cell": {"a": 4.93, "c": 24.977}, "sites": [["Na", "6c", 0, 0, 0.1381], ["Na", "6c", 0, 0, 0.4099], ["Sr", "3a", 0, 0, 0], ["As", "6c", 0, 0, 0.258]], "relaxed_in": "r²SCAN+rVV10", "starting_structure": "a calculated one from the Alexandria database"}, "ground_state": {"method": "r²SCAN+rVV10", "program": "dft", "energy_above_hull_meV_per_atom": 38, "band_gap_eV": 1.05, "magnetic_order": "none"}, "notes_on_the_results": {"notes": ["At their nearest, the two edges' k-points lie 0.13 Å⁻¹ apart.", "The gap with spin–orbit coupling is HSE06's, less the 0.03 eV that the coupling takes from the gap in r²SCAN on this structure."]}, "run_times": {"this_property": ["HSE06 single point with band energies (7 atoms, 108 k-points, bands at 2 k-points): 40 s on 16 vCPUs (Intel Xeon).", "r²SCAN single point, 2 runs (7 atoms): 7 s (64 k-points) and 13 s (256 k-points) on 4 vCPUs (Intel Xeon).", "r²SCAN single point with band energies, 2 runs (7 atoms, 64 k-points): 4 s (bands at 18 k-points) and 11 s (bands at 56 k-points) on 4 vCPUs (Intel Xeon).", "r²SCAN+SOC single point with band energies (7 atoms, 64 k-points, with a search for the band edges over many further k-points): 6 s on 16 vCPUs (Intel Xeon).", "Together these used 15 vCPU-minutes.", "Of these, the runs added for a study of the band edges with spin–orbit coupling (methods run: r²SCAN, r²SCAN+SOC) used 3.9 vCPU-minutes.", "A calculation may also rest on runs that weren't added for it."]}}